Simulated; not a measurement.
{"formula": "Ba2LuBiO6", "space_group": "R-3", "property": "dielectric response", "method": {"name": "r²SCAN perturbation theory, at 0 K", "program": "dft", "known_error": "In our tests of r²SCAN on salts of Pb or Bi, without spin–orbit coupling, the static permittivity was typically 17% from the measured one and up to 68% (12 crystals), and no electronic permittivity under 10 was compared with a measurement."}, "notes": ["The indices and the reflectance, at normal incidence, hold well below the gap and above the vibrations, and the polarisability is by Clausius and Mossotti's relation. A single permittivity is a mean over directions, and the single index and the reflectance follow from the mean electronic permittivity. The principal indices are listed lowest first, and the birefringence is their spread.", "Tensors have x along a and y in the plane of a and b, and a Born tensor is that of the atom at its site's listed position, with a row for each direction of the field.", "The listed frequencies are harmonic, at Γ and transverse, with each degenerate set given once. Stability away from Γ wasn't calculated.", "The remaining notes are on the crystal's structure and ground state.", "The gap in r²SCAN is typically 20 to 30% too narrow, by our tests."], "caution": "Some of these results are doubtful; see the notes after them.", "values": {"static_permittivity": 23.8, "electronic_permittivity": 4.6, "ionic_permittivity": 19.2, "refractive_index": 2.14, "principal_refractive_indices": [2.137, 2.148, 2.148], "birefringence": 0.012, "reflectance_below_the_gap": 0.132, "electronic_polarisability_Å3_per_formula_unit": 20.2, "static_permittivity_tensor": [[22.2, 0, 0], [0, 22.2, 0], [0, 0, 27.0]], "electronic_permittivity_tensor": [[4.62, 0, 0], [0, 4.62, 0], [0, 0, 4.57]], "born_charges_e": [{"site": "Ba", "mean": 2.71, "tensor": [[2.74, 0.04, 0], [-0.04, 2.74, 0], [0, 0, 2.64]]}, {"site": "Lu", "mean": 4.47, "tensor": [[4.49, -0.23, 0], [0.23, 4.49, 0], [0, 0, 4.42]]}, {"site": "Bi", "mean": 4.87, "tensor": [[4.87, 0.13, 0], [-0.13, 4.87, 0], [0, 0, 4.87]]}, {"site": "O", "mean": -2.46, "tensor": [[-2.7, -0.43, 0.63], [-0.44, -2.24, 0.38], [0.65, 0.38, -2.43]]}], "infrared_active_frequencies_cm-1": [95, 108, 172, 173, 199, 234, 240, 250, 549, 555], "permittivity_that_each_adds": [3.9, 4.13, 1.66, 3.28, 0.05, 0.54, 0.98, 3.49, 0.4, 0.75], "other_optical_frequencies_cm-1": [20, 94, 106, 123, 322, 335, 536, 687], "highest_polar_longitudinal_frequency_cm-1": 647}, "structure": {"cell": {"a": 6.038, "c": 14.723}, "sites": [["Ba", "6c", 0, 0, 0.2502], ["Lu", "3a", 0, 0, 0], ["Bi", "3b", 0, 0, 0.5], ["O", "18f", 0.007, 0.4683, 0.2486]], "relaxed_in": "r²SCAN", "starting_structure": "a calculated one from the Materials Project"}, "ground_state": {"method": "r²SCAN", "program": "dft", "energy_above_hull_meV_per_atom": 0, "magnetic_order": "none"}, "notes_on_the_results": {"notes": ["Of the 19.2 that the ions add to the mean permittivity, 4.13 comes from the vibration at 108 cm⁻¹ (kinetic energy 63% Ba, 16% Bi, 11% O and 10% Lu), 3.90 from that at 95 cm⁻¹ (62% Ba, 16% O and 15% Bi) and 3.49 from that at 250 cm⁻¹ (62% O and 35% Bi). The polar vibrations' mean frequency, weighted by what each adds and taken over inverse squares, is 136 cm⁻¹.", "The lowest optical vibration's kinetic energy is 96% O, and the highest one's 100% O.", "The lowest vibration at Γ, at 20 cm⁻¹, is too near zero to tell whether the crystal would distort.", "The structure's symmetry forbids piezoelectricity."]}, "run_times": {"this_property": ["r²SCAN DFPT Γ-point phonons, permittivity and Born charges with their ground state (10 atoms, 98 k-points, further k-points of its own for the field's response): 36 s on 16 vCPUs (AMD EPYC)."]}}